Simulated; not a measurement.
{"formula": "CdIn2GeN4", "space_group": "I-42m", "property": "relaxed structure and formation energy", "method": {"name": "r²SCAN", "program": "dft", "known_error": "On compounds other than oxides and halides in our tests, it missed measured formation enthalpies by 0.06 eV per atom and volumes by 1.6% on average. Its competing phases and elements may have used one too. Put on one zero, their energies agreed within 0.13 meV per atom in nine of ten, but about one magnetic run in fifty ended in another state."}, "notes": ["A learned potential took the relaxation's first steps, and DFT finished it. No distortion of lower symmetry was looked for, except any that an order of spins or orbitals brings, so the crystal may be unstable against one.", "The hull is built from a list of measured and predicted phases of these elements, in the same method. Most of those were relaxed by a learned potential and then loosely by DFT, which in a few left the potential's cell as it was.", "Our list of phases has no other structure of this formula, so none was compared."], "caution": "Some of these results are doubtful; see the notes after them.", "structure": {"cell": {"a": 4.97, "c": 9.271}, "sites": [["Cd", "2a", 0, 0, 0], ["In", "4d", 0, 0.5, 0.25], ["Ge", "2b", 0, 0, 0.5], ["N", "8i", 0.2158, 0.2158, 0.3821]], "relaxed_in": "r²SCAN", "before_relaxation": {"source": "a calculated one from the Alexandria database", "space_group": "I-42m", "cell": {"a": 5.018, "c": 9.401}, "sites": [["Cd", "2a", 0, 0, 0], ["In", "4d", 0, 0.5, 0.25], ["Ge", "2b", 0, 0, 0.5], ["N", "8i", 0.2159, 0.2159, 0.382]]}}, "values": {"formation_energy_eV_per_atom": -0.09, "energy_above_hull_meV_per_atom": 13, "cohesive_energy_eV_per_atom": 3.7, "band_gap_eV": 0.45, "gap_is_direct": true, "least_direct_gap_eV": 0.45, "density_g_per_cm3": 6.83, "volume_Å3_per_atom": 14.31, "magnetic_order": "none", "dimensions_of_bonding": 3, "is_polar": false, "nearest_neighbours_Å": {"Ge–N": 1.87, "In–N": 2.16, "Cd–N": 2.28}, "neighbours": {"Cd": "4 N at 2.28 Å [CdN₄ tetrahedron, angles 103 to 123°]", "In": "4 N at 2.16 Å [InN₄ tetrahedron]", "Ge": "4 N at 1.87 Å [GeN₄ tetrahedron]", "N": "1 Ge at 1.87 Å, 2 In at 2.16 Å and 1 Cd at 2.28 Å"}, "shortest_distances_of_other_pairs_Å": {"Cd–In": 3.4, "In–Ge": 3.4, "Cd–Ge": 3.51, "In–In": 3.51}, "lowest_mixture_of_other_formulas": [{"formula": "InN", "space_group": "P6_3mc", "share_of_atoms": 0.5, "formation_energy_eV_per_atom": -0.1, "structure_is_from": "the Materials Project"}, {"formula": "CdGeN2", "space_group": "Pna2_1", "share_of_atoms": 0.5, "formation_energy_eV_per_atom": -0.105, "structure_is_from": "the Materials Project"}], "energy_above_that_mixture_meV_per_atom": 13}, "notes_on_the_results": {"notes": ["With a gap as narrow as this crystal's, r²SCAN can put the wrong valley lowest, as it does in Ge.", "Through its 4 N, Cd shares corners with 8 In and 4 Ge. Through its 4 N, In shares corners with 4 Cd, 4 In (In–N–In 109°) and 4 Ge. Through its 4 N, Ge shares corners with 4 Cd and 8 In.", "The formation energy is relative to hcp Cd, tetragonal In, diamond Ge and N₂ molecules.", "No moments survive from a start with parallel spins.", "The band gap is direct, at Γ.", "In r²SCAN, a gap as narrow as this crystal's is often half the real one, or less."]}, "run_times": {"relaxation_and_ground_state": ["The learned potential PET-MAD, first guess at the structure, which DFT may not use (8 atoms): 10 s on 4 vCPUs (Intel Xeon).", "r²SCAN single point, 3 runs (8 atoms): from 7 s (75 k-points, spin-polarised) to 17 s (8×8×8 k-mesh) on 4 vCPUs, summing to 34 s.", "r²SCAN relaxation (8 atoms, 144 k-points, 5 steps): 8 s on 4 vCPUs (Intel Xeon 6975P-C).", "r²SCAN single point with band energies, 2 runs (8 atoms, 200 k-points): 9 s (bands at 13 k-points) and 10 s (bands at 112 k-points) on 4 vCPUs.", "Together these used 4.7 vCPU-minutes."]}}